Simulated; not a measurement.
{"material": "amorphous SiO₂/largely crystalline HfO₂ with an oxide layer of 75% Lu and 25% Sc", "family": "dipole layers between amorphous silica and largely crystalline hafnia", "design": {"dopant": "Sc", "codopant": "Lu", "share": 75}, "added_cations_1e14_per_cm2": {"Lu": 5.44, "Sc": 1.81}, "method": "Learned potentials made this structure. NEP89 quenched the two films, and PET-MAD relaxed them, and then, with every mass set to 25 u, melted the middle of the stack at 5000 K, held it at 3200 K for 4.5 ps, cooled it to 1400 K in 9 ps and then to 100 K, and relaxed it. r²SCAN at 500 eV (PAW, Γ point, dipole correction) then relaxed it for up to 12 steps, towards 0.12 eV/Å. Atoms tagged 0 stayed where the potentials put them, and those tagged 2 moved as one body. The undoped stacks' and crystalline oxides' values were calculated beforehand in the DFT code, with the same PAW files. A threshold shift is the vacuum step of a blank, which is the same stack with a layer of HfO₂, less this stack's.", "check_against_measurements": "This method missed its check: for six elements, differences between mean shifts were 0.32 V off, where 0.25 was allowed and predicting no change gives 0.44. That supports a large change's direction, and not its size. The other quantities are unchecked. No measured shift was compared for Lu. Measured with Sc alone, in other stacks: −0.05 V for a whole film of its oxide, with fixed charge taken out (Adachi et al., ECS Transactions 11(4), 157, 2007).", "limits": "There is no silicon channel, gate metal or fixed charge, and the layer was put at the interface by hand. The potentials have no explicit long-range electrostatics. PET-MAD's energies favour large dipoles more than r²SCAN's do, so it probably exaggerates differences between layers. The slab's free faces can set its gap. The melt's height is fixed by an assumed volume for each oxide, which the added thickness mostly repeats.", "note": "This is one small glass. Its step scatters from glass to glass by 0.6 to 1.2 V, depending on the layer, so only the mean of many is a prediction. A state's shares are as the DFT code divides it among the atoms, and another division would give other shares.", "zero_of_the_shifts": "The blank only adds HfO₂ to HfO₂, which should shift nothing, yet its vacuum step lies 0.26 ± 0.05 V from that of the stack with no layer, for an unknown cause. So the zero of these shifts is unsure by about that much, and those from the blank were mostly more negative than the measured ones. This layer's mean shift is negative from the blank and positive from the stack with no layer, so the calculation doesn't show which way it moves a threshold.", "threshold_shift_of_all_cells_V": {"mean": -0.256, "standard_error": 0.078, "cells": 124, "mean_from_the_stack_with_no_layer": 0.012}, "r2SCAN": {"vacuum_step_hafnia_less_silica_eV": -2.179, "slab_gap_eV": 3.634, "highest_filled_state_shares": {"O": 0.9, "Si": 0.04, "Hf": 0.0, "Lu": 0.05, "Sc": 0.0}, "lowest_empty_state_shares": {"O": 0.4, "Si": 0.0, "Hf": 0.6, "Lu": 0.0, "Sc": 0.0}, "threshold_shift_V": 1.181, "largest_force_left_eV_per_angstrom": 0.09, "dopants": {"Lu": {"effective_coordination_number": 5.24, "oxygen_bond_angstrom": 2.193, "share_of_its_oxygens_on_Si": 0.56, "share_of_its_oxygens_on_Hf": 0.59}, "Sc": {"effective_coordination_number": 4.74, "oxygen_bond_angstrom": 2.076, "share_of_its_oxygens_on_Si": 0.82, "share_of_its_oxygens_on_Hf": 0.18}}, "Si_O_Si_bridges": 39, "oxygens_on_one_Si": 18, "O_O_bonds": 0}, "structure_from_the_learned_potentials": {"cell_angstrom": [10.5, 10.5, 29.0], "elements": "O O Si Si Si Si O Si O O O Si O O O O O O O O Si Si Si Si O O O O O O O Si O O O O O O Si O Si O O O Si Si Si Si O O Si Si Si O O O Si O O O O O O Si Si Si O O O O O O Hf O O O Hf O Hf O O Hf Hf O Hf O O O O Hf O Hf Hf O O O O O O O O O O O O O O O O Hf O O Hf Hf O Hf O O O O Hf Hf Hf O Hf Hf Hf Hf O O O O O O Hf O O O O Hf Hf O O Hf Lu O O O Lu Lu O Lu O O Sc O Lu O O O Sc O O Lu", "tags": "01000011111001110101001001000010001001101101101111101111101100010011000011211122222122212221112211222121211111121222211212121221121122211211212111111111111111111111", "positions_angstrom": [[1.488, 1.186, 7.043], [3.568, 1.302, 10.217], [5.208, 3.607, 6.387], [2.001, 6.512, 8.608], [0.108, 1.765, 7.738], [2.524, 10.424, 6.817], [7.105, 10.11, 10.795], [7.767, 0.327, 15.972], [0.792, 3.627, 11.252], [5.37, 0.893, 12.087], [4.139, 5.959, 17.956], [10.142, 4.735, 8.037], [2.964, 9.984, 8.336], [0.204, 9.374, 13.4], [4.671, 9.536, 10.307], [2.96, 9.496, 14.958], [0.076, 7.246, 5.244], [7.313, 5.87, 18.095], [6.92, 10.474, 6.256], [8.189, 5.231, 11.56], [5.449, 0.636, 6.59], [6.545, 5.991, 6.529], [5.029, 4.232, 11.92], [3.738, 6.014, 6.252], [5.057, 3.62, 8.004], [6.839, 3.741, 9.7], [7.717, 6.801, 5.773], [5.443, 2.107, 5.91], [2.614, 6.814, 5.419], [1.752, 9.341, 5.885], [2.294, 6.773, 10.147], [5.653, 4.68, 9.067], [9.348, 0.839, 7.228], [1.266, 7.563, 7.612], [8.31, 7.286, 13.054], [9.539, 5.99, 7.217], [3.376, 6.123, 7.837], [2.943, 0.835, 12.936], [8.214, 4.018, 10.438], [9.103, 8.836, 6.358], [5.7, 9.828, 11.537], [0.212, 1.767, 9.348], [10.342, 3.314, 7.257], [0.295, 1.11, 11.916], [5.332, 5.493, 14.56], [9.23, 7.217, 6.173], [3.868, 1.547, 11.807], [8.724, 6.847, 11.559], [4.845, 4.988, 10.445], [9.216, 4.524, 9.309], [10.488, 2.311, 10.875], [4.172, 0.146, 9.215], [2.745, 0.522, 14.514], [10.289, 6.691, 11.438], [8.574, 0.247, 12.973], [3.661, 1.513, 15.471], [9.94, 10.238, 12.279], [7.96, 9.428, 8.453], [8.818, 2.613, 11.028], [7.979, 7.628, 10.35], [6.523, 4.466, 5.961], [3.907, 4.44, 5.824], [3.986, 0.092, 6.07], [8.208, 9.212, 10.043], [1.427, 7.761, 5.995], [8.323, 10.082, 7.026], [6.37, 3.481, 12.343], [4.7, 5.352, 13.047], [5.176, 6.732, 6.062], [1.083, 5.178, 8.648], [6.45, 5.825, 8.179], [5.37, 0.556, 8.209], [0.889, 5.341, 15.949], [9.358, 2.952, 19.128], [7.408, 4.232, 21.934], [2.088, 6.822, 15.958], [2.455, 1.999, 17.174], [9.084, 5.505, 20.072], [7.409, 8.012, 23.313], [0.413, 6.766, 21.732], [3.908, 4.237, 21.944], [5.659, 5.348, 22.217], [3.907, 8.015, 23.319], [1.664, 8.03, 19.485], [5.659, 0.104, 22.226], [0.408, 4.236, 21.943], [9.158, 1.466, 23.706], [3.931, 0.7, 18.055], [2.157, 1.471, 23.713], [3.908, 2.767, 23.337], [5.659, 1.468, 23.704], [0.42, 6.485, 19.63], [7.596, 7.098, 19.688], [1.828, 0.229, 20.147], [2.159, 9.164, 23.75], [2.158, 3.916, 23.756], [0.398, 5.168, 14.026], [2.271, 2.752, 19.24], [9.155, 3.912, 23.755], [0.411, 9.49, 21.934], [3.901, 1.518, 21.75], [6.07, 8.285, 19.368], [2.157, 6.721, 23.697], [4.749, 6.936, 14.995], [7.407, 1.514, 21.748], [1.518, 3.486, 16.215], [0.386, 9.028, 17.062], [5.575, 5.767, 20.114], [1.263, 0.945, 15.091], [5.383, 9.723, 18.161], [7.012, 0.523, 17.469], [3.896, 6.766, 21.733], [8.793, 4.477, 17.933], [0.41, 8.014, 23.318], [5.66, 9.16, 23.745], [2.158, 0.11, 22.231], [7.408, 9.486, 21.927], [3.717, 8.534, 18.146], [6.912, 5.877, 14.663], [3.907, 9.491, 21.934], [0.427, 9.547, 18.933], [0.408, 2.767, 23.338], [4.155, 1.926, 19.688], [9.16, 6.716, 23.685], [0.52, 1.912, 19.734], [9.158, 5.347, 22.217], [2.158, 5.354, 22.222], [3.712, 6.999, 19.543], [0.083, 5.615, 17.85], [5.662, 3.913, 23.756], [5.741, 3.097, 19.863], [9.434, 0.357, 19.942], [5.657, 6.719, 23.684], [0.41, 1.518, 21.751], [7.408, 2.765, 23.334], [2.221, 5.617, 20.102], [9.417, 8.042, 19.41], [9.157, 9.157, 23.743], [9.365, 4.36, 16.01], [5.555, 4.611, 18.412], [9.16, 0.104, 22.226], [5.662, 0.436, 19.992], [7.407, 6.76, 21.73], [3.607, 8.06, 16.148], [10.276, 2.556, 14.993], [5.53, 9.04, 16.294], [8.193, 9.319, 15.534], [5.725, 8.844, 12.762], [6.717, 8.113, 14.432], [8.688, 5.115, 13.828], [6.817, 1.147, 14.916], [5.547, 2.352, 16.152], [8.732, 3.031, 13.717], [9.24, 1.029, 16.009], [10.34, 9.761, 15.344], [7.08, 3.31, 17.624], [7.511, 1.7, 19.438], [4.24, 3.114, 17.778], [0.841, 1.021, 17.942], [9.611, 9.594, 10.78], [7.422, 1.814, 12.896], [5.097, 4.222, 15.483], [3.805, 3.144, 12.018], [1.417, 5.567, 11.62]]}, "structure_after_r2SCAN": {"cell_angstrom": [10.5, 10.5, 29.0], "elements": "O O Si Si Si Si O Si O O O Si O O O O O O O O Si Si Si Si O O O O O O O Si O O O O O O Si O Si O O O Si Si Si Si O O Si Si Si O O O Si O O O O O O Si Si Si O O O O O O Hf O O O Hf O Hf O O Hf Hf O Hf O O O O Hf O Hf Hf O O O O O O O O O O O O O O O O Hf O O Hf Hf O Hf O O O O Hf Hf Hf O Hf Hf Hf Hf O O O O O O Hf O O O O Hf Hf O O Hf Lu O O O Lu Lu O Lu O O Sc O Lu O O O Sc O O Lu", "tags": "01000011111001110101001001000010001001101101101111101111101100010011000011211122222122212221112211222121211111121222211212121221121122211211212111111111111111111111", "positions_angstrom": [[1.488, 1.186, 7.043], [3.548, 1.347, 10.127], [5.208, 3.607, 6.387], [2.001, 6.512, 8.608], [0.108, 1.765, 7.738], [2.524, 10.424, 6.817], [7.113, 10.37, 10.771], [7.666, 0.546, 15.776], [0.699, 3.716, 11.241], [5.308, 0.998, 12.027], [3.977, 6.392, 17.548], [10.142, 4.735, 8.037], [2.964, 9.984, 8.336], [0.277, 9.406, 13.264], [4.69, 9.558, 10.302], [2.949, 9.656, 14.864], [0.076, 7.246, 5.244], [7.135, 6.162, 17.723], [6.92, 10.474, 6.256], [8.094, 5.32, 11.45], [5.449, 0.636, 6.59], [6.545, 5.991, 6.529], [4.936, 4.282, 11.894], [3.738, 6.014, 6.252], [5.057, 3.62, 8.004], [6.796, 3.704, 9.71], [7.717, 6.801, 5.773], [5.443, 2.107, 5.91], [2.614, 6.814, 5.419], [1.752, 9.341, 5.885], [2.292, 6.838, 10.132], [5.653, 4.68, 9.067], [9.348, 0.839, 7.228], [1.266, 7.563, 7.612], [8.349, 7.342, 13.007], [9.539, 5.99, 7.217], [3.376, 6.123, 7.837], [2.836, 0.829, 12.742], [8.178, 4.06, 10.389], [9.103, 8.836, 6.358], [5.71, 9.955, 11.491], [0.213, 1.792, 9.348], [10.342, 3.314, 7.257], [0.274, 1.216, 11.907], [5.19, 5.668, 14.457], [9.23, 7.217, 6.173], [3.799, 1.602, 11.705], [8.638, 6.947, 11.471], [4.837, 5.031, 10.425], [9.172, 4.539, 9.266], [10.448, 2.383, 10.838], [4.172, 0.146, 9.215], [2.659, 0.624, 14.333], [10.159, 6.815, 11.092], [8.657, 0.315, 13.033], [3.54, 1.757, 15.151], [9.964, 10.309, 12.217], [7.96, 9.428, 8.453], [8.772, 2.64, 10.955], [7.755, 7.811, 10.428], [6.523, 4.466, 5.961], [3.907, 4.44, 5.824], [3.986, 0.092, 6.07], [8.151, 9.341, 10.046], [1.427, 7.761, 5.995], [8.323, 10.082, 7.026], [6.284, 3.587, 12.399], [4.497, 5.371, 13.013], [5.176, 6.732, 6.062], [1.083, 5.178, 8.648], [6.45, 5.825, 8.179], [5.37, 0.556, 8.209], [0.743, 5.542, 15.641], [9.189, 3.244, 18.812], [7.205, 4.514, 21.586], [1.976, 6.98, 15.623], [2.278, 2.192, 16.864], [8.884, 5.777, 19.725], [7.206, 8.295, 22.965], [0.21, 7.049, 21.384], [3.706, 4.52, 21.596], [5.456, 5.631, 21.869], [3.704, 8.298, 22.971], [1.471, 8.285, 19.206], [5.456, 0.387, 21.878], [0.206, 4.519, 21.595], [8.955, 1.75, 23.358], [3.85, 1.016, 17.696], [1.955, 1.754, 23.365], [3.705, 3.05, 22.989], [5.456, 1.752, 23.355], [0.227, 6.746, 19.279], [7.411, 7.36, 19.334], [1.63, 0.484, 19.822], [1.956, 9.447, 23.402], [1.956, 4.199, 23.408], [0.246, 5.367, 13.729], [2.07, 2.984, 18.924], [8.952, 4.195, 23.407], [0.208, 9.773, 21.585], [3.698, 1.801, 21.402], [5.895, 8.577, 19.165], [1.954, 7.004, 23.349], [4.654, 7.15, 14.756], [7.204, 1.797, 21.4], [1.41, 3.699, 15.883], [0.27, 9.197, 16.81], [5.335, 6.034, 19.73], [1.185, 1.053, 14.938], [5.22, 9.976, 17.927], [6.854, 0.792, 17.227], [3.694, 7.049, 21.385], [8.602, 4.738, 17.605], [0.208, 8.297, 22.97], [5.458, 9.442, 23.397], [1.956, 0.392, 21.883], [7.206, 9.769, 21.579], [3.515, 8.886, 17.961], [6.776, 5.99, 14.507], [3.704, 9.774, 21.586], [0.239, 9.799, 18.648], [0.205, 3.05, 22.99], [4.001, 2.249, 19.356], [8.957, 7.0, 23.337], [0.321, 2.172, 19.392], [8.956, 5.63, 21.869], [1.955, 5.637, 21.874], [3.518, 7.29, 19.249], [-0.12, 5.904, 17.493], [5.459, 4.196, 23.408], [5.568, 3.42, 19.51], [9.22, 0.641, 19.629], [5.454, 7.002, 23.336], [0.207, 1.802, 21.403], [7.206, 3.048, 22.986], [2.026, 5.876, 19.748], [9.216, 8.309, 19.088], [8.954, 9.44, 23.395], [9.241, 4.499, 15.723], [5.338, 4.913, 17.971], [8.957, 0.386, 21.878], [5.469, 0.744, 19.7], [7.204, 7.043, 21.382], [3.51, 8.151, 16.016], [10.219, 2.669, 14.708], [5.458, 9.138, 16.158], [8.084, 9.508, 15.462], [5.795, 8.984, 12.71], [6.678, 8.221, 14.382], [8.509, 5.166, 13.682], [6.699, 1.316, 14.702], [5.389, 2.502, 15.945], [8.658, 3.097, 13.49], [9.131, 1.239, 15.808], [10.186, 9.917, 15.114], [6.917, 3.556, 17.34], [7.333, 2.014, 19.119], [4.005, 3.406, 17.513], [0.646, 1.251, 17.634], [9.579, 9.698, 10.734], [7.385, 1.842, 12.703], [4.992, 4.535, 15.564], [3.726, 3.184, 11.946], [1.263, 5.706, 11.572]]}, "run_times": ["melt and quench of 2 cells with the learned potential PET-MAD, 64 runs (164 atoms): 2,024 to 5,140 s each on 4 vCPUs (AMD EPYC, Intel Xeon).", "r²SCAN relaxation, 128 runs (164 atoms): 130 to 1,020 s each on 16 vCPUs (AMD EPYC, Intel Xeon).", "HSE06 single point, 4 runs (164 atoms): 425 to 596 s each on 16 vCPUs (AMD EPYC)."]}